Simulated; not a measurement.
{"property": "core-level binding energies and their shifts (XPS)", "surface": "β-Si₃N₄(0001) with 6.0 NH₂ and 6.0 NH per nm²", "species": "What this step leaves on the surface.", "step": "Neutral ligand's displacement, on β-Si₃N₄(0001) with 6.0 NH₂ and 6.0 NH per nm²: a surface N displaces CO from Ru(chd)(CO)₃", "equation": "Ru(chd)(CO)₃ → Ru(chd)(CO)₂* + CO", "notation": "A star marks what is bound to the surface. chd is 1,3-cyclohexadiene and CO is carbonyl.", "molecules": ["Ru(chd)(CO)₃, tricarbonyl(1,3-cyclohexadiene)ruthenium", "CO, carbon monoxide"], "structure_from": "r²SCAN+rVV10 in our DFT code relaxed it, after a search with a learned potential. In that functional the step's energy is +0.39 eV, where a negative one is downhill. That doesn't show that the step occurs, and the product may have lower forms.", "series": ["Core levels after a step on several surfaces: a surface X displaces CO from Ru(chd)(CO)₃, changing the surface", "Core levels after a step on β-Si₃N₄(0001) with 6.0 NH₂ and 6.0 NH per nm²: a surface N displaces CO from a precursor of Ru, changing the rest of the precursor"], "slab": "The slab was cut from the bulk crystal, with five atomic planes. Its lowest layers are held at the bulk's places, and their cut bonds are capped with H. Its top was annealed with the learned potential PET-MAD-S 1.6, and r²SCAN+rVV10 then chose among several forms. Here its cell has 45 Si, 69 N, 53 H, Ru, 8 C and 2 O in all, on 1.50 nm², which makes 0.67 of the added species per nm². The crystal's own narrow channels run straight through the slab, to its held back.", "definition": "A binding energy is the energy that takes one electron out of that atom's core shell, with the other electrons relaxed and the nuclei held, as in the main line of an X-ray photoelectron spectrum (XPS). It counts from the clean face's vacuum level, with the substrate's own lines held where they are on the clean face, as spectra are aligned in practice. A measured spectrum counts from the sample's Fermi level, and so lies several eV lower, so it's the distances between the lines here, the substrate's included, that compare with one. A shift is this line less the other, so that a positive one is a higher binding energy. Its initial-state part is the change in the depth of the shell's Kohn–Sham level without a hole, and its final-state part is the rest, which is negative where the hole is better screened. Satellites, multiplets and vibrations are left out.", "method": "Plane-wave PAW DFT in VASP 6.6.1, in r²SCAN, HSE06 and PBEsol, all on that one structure, with a cutoff of 450 eV, real-space projectors, Gaussian smearing of 0.05 eV, the Γ point, and the Coulomb kernel cut off across the vacuum. The PAW files are Si_GW, N_GW, H, Ru, C and O. Each energy is the difference of two self-consistent total energies, with and without the hole (ΔSCF). The hole is spherical and has no spin, and the rest of the core is frozen. The runs have no spin. The electron leaves the slab. Our own classical correction turns the thin slab, with a hole in every cell, into a thick solid with one hole. It treats the hole as a charge in a layered dielectric (after Komsa and Pasquarello, Phys. Rev. Lett. 110, 095505, 2013), whose permittivity is the slab's own answer to a field in r²SCAN. With a hole the bands' fillings are held, with few or no empty bands, so VASP's warnings of too few bands and of their order are expected. The energy is minimised until a step gains under 3 meV, or for at most 16 steps (twice, if those still gain over 30), in PBEsol from the ground state's orbitals, and then in each other functional from the last one's. That aims at the state which grows out of the ground state, though where the hole pulls an empty level down, electrons can drift into it. Charges are Bader's, from critic2, and count the hole's own. They're only a rough guide to a shift, since a hole makes its atom's basin swell, and the border between two atoms of one element moves easily. So a species' gain of Bader electrons overstates what the hole draws from the slab, most of all where its atom is bonded to the surface. A bond here is a distance within about 0.4 Å of the sum of two covalent radii.", "scale": "The calculation gives only differences, so each functional is made to match one measured line of each element, which no shift depends on: Ru 3d5/2 at 280 eV from the Fermi level in ruthenium (as given by the X-Ray Data Booklet), with HSE06 made to match r²SCAN on RuCp2 gas instead; O 1s at 539.9 eV in H2O gas (as given by Ozaki et al., 2016); C 1s at 290.84 eV in CH4 gas (as given by Wang and Chong, 2025); N 1s at 405.52 eV in NH3 gas (as given by Jana and Herbert, 2023); Si 2p3/2 at 107.1 eV in SiH4 gas (our estimate from the 107.3 eV that Ozaki et al., 2016 give for Si 2p, which we take for the doublet's centre). ", "known_errors": "Our lab check was on OH, water and small molecules on oxides, half of them on TiO₂. r²SCAN missed 14 measured shifts between two lines of one element in one sample by 0.30 eV on average, or 11% of their mean size (HSE06 by 0.31 eV and PBEsol by 0.29 eV), and by 1.1 at most, and had the right sign in 14 of the 14 of 0.2 eV or more. It missed 4 distances between lines of unlike elements by 0.34 eV on average, or 0.16% (HSE06 by 0.26 eV and PBEsol by 0.53 eV), and by 0.5 at most. That met our own marks. It had no case like this one, with such a species on this sort of substrate, so these values' errors may be larger. A transition metal's own line in a compound is less sure: r²SCAN missed 6 measured shifts of Ti, Cr, Fe and Co between gases by 0.45 eV on average, or 18% (HSE06 by 0.30 eV). The scale of Ru is set in a metallic crystal, and carries over to other materials less well. On such scales r²SCAN's binding energies of gases were off from measurements by -0.1 to +0.1 eV for Sn, -1.2 to -0.3 eV for Ti, -1.1 to -0.3 eV for Cr, +0.3 to +0.4 eV for Fe and +0.2 to +0.9 eV for Co (at most 0.3%), and no other element was tested. A distance between such a line and another element's has that error too, and shifts between like compounds should be surer. On the molecules by which we chose the PAW files, r²SCAN's shifts differed on average from those of all-electron PySCF, whose whole core relaxes, by 0.34 eV for Ru (5%; 3 molecules; 0.07 eV in the final-state part alone), 0.03 eV for O (2%; 8 molecules; 0.05 eV in the final-state part alone), 0.05 eV for C (1%; 10 molecules; 0.03 eV in the final-state part alone), 0.04 eV for N (1%; 8 molecules; 0.02 eV in the final-state part alone) and 0.18 eV for Si (7%; 6 molecules; 0.11 eV in the final-state part alone). In tests on a few insulators and semiconductors, a line moved by 0.03 eV on average and 0.16 at most with the holes twice as far apart, at the same coverage (21 holes, in PBEsol); by 0.03 eV on average and 0.10 at most with a thicker slab (9 holes, in PBEsol); by 0.01 eV on average and 0.08 at most with a finer k-mesh (15 holes, in PBEsol); by 0.03 eV on average and 0.13 at most with a cutoff of 600 eV and exact projectors (9 holes, in r²SCAN). Between our thin slabs of one compound, the distance of the substrate's own lines from each other varies by up to about 0.4 eV (0.7 in SrTiO₃). No shift of a surface species from a free molecule was checked against measurements, and such a one also has the error of the face's vacuum level. The lines are for this coverage, and include the field of the species in the other cells. In three PBEsol tests outside metals, a quarter of the coverage moved a line by 0.14 to 0.37 eV, or 14 to 27% of the species' change to the vacuum level. A line also depends on its structure: bonds 0.02 Å shorter moved one molecule's Hf 4f by 0.22 eV.", "substrate": {"about": "Its own lines are of a hole on one atom near the clean slab's middle, which is only 4 Å under its outermost atoms, moved by their initial-state shifts to the mean of that element's atoms there.", "binding_energy_eV": {"Si 2p3/2": {"r²SCAN": 104.67, "HSE06": 104.68, "PBEsol": 104.55}, "N 1s": {"r²SCAN": 400.42, "HSE06": 400.44, "PBEsol": 400.55}}, "standard_deviation_of_those_atoms'_levels_in_r²SCAN_eV": {"Si": 0.05, "N": 0.1}, "electronic_permittivity_in_the_slab's_middle_in_r²SCAN": 4.0, "change_of_the_vacuum_level_from_the_clean_face's_in_r²SCAN_eV": 0.64}, "lines": [{"line": "Ru 3d5/2", "atom": "Ru1", "which_is": "Ru in C8H8O2Ru, bonded to 6 C, and to N of the surface", "atoms_like_it_with_itself": 1, "bond_lengths_ang": {"C": [1.87, 1.88, 2.16, 2.16, 2.23, 2.23], "surface N": [2.24]}, "height_over_the_clean_face's_outermost_heavy_atom_ang": 2.2, "binding_energy_eV": {"r²SCAN": 285.0, "HSE06": 284.89, "PBEsol": 284.81}, "shifts": [{"from": "free Ru(chd)(CO)3's Ru bonded to 7 C", "eV": {"r²SCAN": -2.41, "HSE06": -2.38, "PBEsol": -2.43}, "initial-state_part_in_r²SCAN_eV": -1.61, "final-state_part_in_r²SCAN_eV": -0.8}], "in_r²SCAN": {"bader_charge_without_and_with_the_hole_e": [0.77, 0.43], "species'_gain_of_bader_electrons_with_the_hole": 0.15, "correction_for_the_hole's_images_already_included_eV": 2.49}}, {"line": "O 1s", "atom": "O2", "which_is": "O in C8H8O2Ru, bonded to C", "atoms_like_it_with_itself": 2, "bond_lengths_ang": {"C": [1.16]}, "height_over_the_clean_face's_outermost_heavy_atom_ang": 2.5, "binding_energy_eV": {"r²SCAN": 536.75, "HSE06": 536.82, "PBEsol": 536.75}, "shifts": [{"from": "free Ru(chd)(CO)3's O bonded to C", "eV": {"r²SCAN": -2.43, "HSE06": -2.43, "PBEsol": -2.45}, "initial-state_part_in_r²SCAN_eV": -1.54, "final-state_part_in_r²SCAN_eV": -0.89}], "in_r²SCAN": {"bader_charge_without_and_with_the_hole_e": [-1.19, -0.7], "species'_gain_of_bader_electrons_with_the_hole": 0.13, "range_of_the_like_atoms'_initial-state_shifts_from_this_one_eV": [0.0, 0.09], "correction_for_the_hole's_images_already_included_eV": 2.47}}, {"line": "C 1s", "atom": "C3", "which_is": "C in C8H8O2Ru, bonded to O and Ru", "atoms_like_it_with_itself": 2, "bond_lengths_ang": {"O": [1.16], "Ru": [1.88]}, "height_over_the_clean_face's_outermost_heavy_atom_ang": 2.3, "binding_energy_eV": {"r²SCAN": 290.57, "HSE06": 291.01, "PBEsol": 290.55}, "shifts": [{"from": "free Ru(chd)(CO)3's C bonded to O and Ru", "eV": {"r²SCAN": -2.48, "HSE06": -2.47, "PBEsol": -2.49}, "initial-state_part_in_r²SCAN_eV": -1.54, "final-state_part_in_r²SCAN_eV": -0.94}], "in_r²SCAN": {"bader_charge_without_and_with_the_hole_e": [0.9, 0.33], "species'_gain_of_bader_electrons_with_the_hole": 0.15, "range_of_the_like_atoms'_initial-state_shifts_from_this_one_eV": [0.0, 0.07], "correction_for_the_hole's_images_already_included_eV": 2.47}}, {"line": "C 1s", "atom": "C4", "which_is": "C in C8H8O2Ru, bonded to H, 2 C and Ru", "atoms_like_it_with_itself": 2, "bond_lengths_ang": {"H": [1.09], "C": [1.43, 1.51], "Ru": [2.23]}, "height_over_the_clean_face's_outermost_heavy_atom_ang": 2.8, "binding_energy_eV": {"r²SCAN": 287.98, "HSE06": 287.99, "PBEsol": 288.12}, "shifts": [{"from": "free Ru(chd)(CO)3's C bonded to H, 2 C and Ru (the mean of 2 such atoms, at 290.13 eV in r²SCAN)", "eV": {"r²SCAN": -2.16, "HSE06": -2.15, "PBEsol": -2.18}, "initial-state_part_in_r²SCAN_eV": -1.33, "final-state_part_in_r²SCAN_eV": -0.83}], "in_r²SCAN": {"bader_charge_without_and_with_the_hole_e": [-0.16, -1.17], "species'_gain_of_bader_electrons_with_the_hole": 0.12, "correction_for_the_hole's_images_already_included_eV": 2.49}}, {"line": "C 1s", "atom": "C5", "which_is": "C in C8H8O2Ru, bonded to H, 2 C and Ru", "atoms_like_it_with_itself": 2, "bond_lengths_ang": {"H": [1.08], "C": [1.42, 1.43], "Ru": [2.16]}, "height_over_the_clean_face's_outermost_heavy_atom_ang": 4.0, "binding_energy_eV": {"r²SCAN": 288.93, "HSE06": 288.99, "PBEsol": 288.98}, "shifts": [{"from": "free Ru(chd)(CO)3's C bonded to H, 2 C and Ru (the mean of 2 such atoms, at 290.91 eV in r²SCAN)", "eV": {"r²SCAN": -1.97, "HSE06": -1.95, "PBEsol": -2.0}, "initial-state_part_in_r²SCAN_eV": -1.19, "final-state_part_in_r²SCAN_eV": -0.78}], "in_r²SCAN": {"bader_charge_without_and_with_the_hole_e": [-0.01, -1.21], "species'_gain_of_bader_electrons_with_the_hole": 0.14, "correction_for_the_hole's_images_already_included_eV": 2.55}}, {"line": "C 1s", "atom": "C6", "which_is": "C in C8H8O2Ru, bonded to 2 H and 2 C", "atoms_like_it_with_itself": 2, "bond_lengths_ang": {"H": [1.09, 1.1], "C": [1.51, 1.54]}, "height_over_the_clean_face's_outermost_heavy_atom_ang": 2.3, "binding_energy_eV": {"r²SCAN": 288.71, "HSE06": 288.71, "PBEsol": 288.73}, "shifts": [{"from": "free Ru(chd)(CO)3's C bonded to 2 H and 2 C", "eV": {"r²SCAN": -1.89, "HSE06": -1.88, "PBEsol": -1.93}, "initial-state_part_in_r²SCAN_eV": -0.91, "final-state_part_in_r²SCAN_eV": -0.98}], "in_r²SCAN": {"bader_charge_without_and_with_the_hole_e": [0.05, -1.07], "species'_gain_of_bader_electrons_with_the_hole": 0.1, "correction_for_the_hole's_images_already_included_eV": 2.44}}, {"line": "N 1s", "atom": "N7", "which_is": "surface N bonded to 2 H and Si, and to Ru of the species", "atoms_like_it_with_itself": 1, "bond_lengths_ang": {"H": [1.02, 1.02], "Si": [1.78], "species Ru": [2.24]}, "hydrogen_bonds": ["donated to N, 2.15 Å from the H"], "height_over_the_clean_face's_outermost_heavy_atom_ang": 0.1, "binding_energy_eV": {"r²SCAN": 402.51, "HSE06": 402.52, "PBEsol": 402.53}, "shifts": [{"from": "the substrate's own line", "eV": {"r²SCAN": 2.09, "HSE06": 2.09, "PBEsol": 1.98}, "initial-state_part_in_r²SCAN_eV": 1.69, "final-state_part_in_r²SCAN_eV": 0.4}], "in_r²SCAN": {"bader_charge_without_and_with_the_hole_e": [-1.54, -1.43], "correction_for_the_hole's_images_already_included_eV": 2.21}}], "agreement_of_the_functionals": {"shifts_whose_sign_they_agree_on": 7, "shifts_whose_sign_they_disagree_on": 0, "their_mean_span": "0.05 eV, or 2% of the shifts' mean size"}, "clean_face's_top_atoms'_binding_energies_in_r²SCAN_eV": ["N bonded to 2 H and Si, 0.0 Å deep: 402.16", "N bonded to H and 2 Si, 1.5 Å deep: 400.95", "N bonded to 3 Si, 1.2 Å deep: 400.59", "N bonded to 3 Si, 2.9 Å deep: 400.64"], "structure": {"about": "In Å, with z along the outward normal. The atoms with lines are numbered, and the rest of the species and the slab's nearest atoms follow.", "cell_ang": [[13.158, 0.0, 0.0], [-6.579, 11.395, 0.0], [0.0, 0.0, 24.0]], "atoms": ["Ru1 0.00 0.00 0.00", "O2 -2.93 0.70 0.34", "C3 -1.83 0.43 0.11", "C4 -0.22 -2.12 0.64", "C5 -0.02 -1.25 1.76", "C6 0.93 -2.95 0.11", "N7 0.32 -0.59 -2.14", "C 2.23 -2.13 0.05", "C 2.02 -0.73 0.58", "C 1.19 -0.51 1.72", "H 1.07 -3.83 0.74", "H 0.68 -3.32 -0.88", "H 3.03 -2.63 0.62", "H 2.61 -2.09 -0.98", "H 2.87 -0.06 0.47", "H 1.41 0.25 2.47", "H -0.75 -1.08 2.53", "H -1.20 -2.59 0.58", "C 0.49 1.80 0.09", "O 0.82 2.89 0.32", "H -0.07 -1.53 -2.24", "H 1.33 -0.75 -2.14", "Si -0.11 0.31 -3.61", "H 2.22 2.87 -1.34", "H 1.32 -3.11 -3.03", "H -1.04 -4.70 -1.34", "H 2.27 -4.92 -1.35", "H -1.09 2.84 -1.36", "H -2.94 -0.56 -2.03", "H 4.39 -2.70 -2.97", "N 2.72 -4.62 -2.20", "N -1.51 -4.45 -2.20", "H -4.39 -1.00 -1.34", "N 0.56 1.88 -3.45", "N -1.80 0.48 -3.66", "N 0.54 -3.01 -3.68", "H 3.71 -4.48 -2.05", "H 3.14 0.04 -2.83", "N 0.31 -0.55 -5.06", "H -2.18 -3.70 -2.05", "H 4.80 0.34 -1.83", "N -3.90 -0.80 -2.20", "H -2.14 1.16 -2.99", "Si -0.51 -4.37 -3.60"]}, "run_times": ["the ground state of a slab in VASP, in PBEsol and then r²SCAN and then HSE06, with its answer to a field (178 atoms): 1,745 s on 16 vCPUs (AMD EPYC).", "a core hole of a slab in VASP, in PBEsol and then r²SCAN and then HSE06, 7 runs (178 atoms): 913 to 1,495 s each on 16 vCPUs (AMD EPYC, Intel Xeon)."]}